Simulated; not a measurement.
{"formula": "Cr4Mn2Ga3N3", "space_group": "C2/c", "property": "magnetic ground state among collinear orders", "method": {"name": "r²SCAN", "program": "dft", "known_error": "On metals of V to Ni other than oxides and halides in our tests, it told rightly whether a magnet has a net moment or is an antiferromagnet in 82 of 96, made strong magnets' net moments 14% too large on average, and gave moments to 13 of 22 that have no magnetic order. Its competing phases and elements may have used any of our builds. Put on one zero, their energies agreed within 0.13 meV per atom in nine of ten, but about one magnetic run in fifty ended in another state."}, "notes": ["The moments are spins alone, and a site's is that within a sphere whose radius is about 0.4 of its atom's shortest bond.", "A label such as Cr1 counts that element's sites, in the structure's order.", "Plain r²SCAN's moments in the antiferromagnetic metals that we tested were about right where the measured ones are large, but 1 to 2 μB too high where those are about 2 μB or less. Plain r²SCAN also gives moments, small or large, to many metals that have no magnetic order."], "caution": "Some of these results are doubtful; see the notes after them.", "values": {"magnetic_order": "antiferromagnetic", "kind_of_order_is_decided_in_this_method": true, "net_moment_μB_per_formula_unit": 0.0, "site_moments_μB": {"Cr1": [2.01, -2.01], "Cr2": [2.02, -2.02], "Mn": [3.39, -3.39], "Ga1": [0.03, -0.03]}, "list_of_orders": [{"order": "the ground state's order (spins opposed in all of the Cr1–Cr1 pairs at 2.72 Å, all of the Cr1–Cr2 pairs at 2.73 Å, all of the Cr2–Cr2 pairs at 2.73 Å, half of the Cr2–Mn pairs at 2.88 Å, none of the Cr1–Mn pairs at 2.88 Å, all at 2.90 Å, all at 2.93 Å, none of the Mn–Mn pairs at 3.89 Å, all of the Cr1–Cr2 pairs at 3.97 Å, all of the Cr1–Cr1 pairs at 3.98 Å and all of the Cr2–Cr2 pairs at 3.99 Å)", "energy_meV_per_magnetic_atom": -239}, {"order": "spins opposed in all of the Cr1–Cr1 pairs at 2.72 Å, all of the Cr1–Cr2 pairs at 2.73 Å, all of the Cr2–Cr2 pairs at 2.73 Å, half of the Cr2–Mn pairs at 2.88 Å, none of the Cr1–Mn pairs at 2.88 Å, all at 2.90 Å, all at 2.93 Å, all of the Mn–Mn pairs at 3.89 Å, all of the Cr1–Cr2 pairs at 3.97 Å, all of the Cr1–Cr1 pairs at 3.98 Å and all of the Cr2–Cr2 pairs at 3.99 Å", "energy_meV_per_magnetic_atom": -205}, {"order": "Cr opposed to Mn (spins opposed in none of the Cr1–Cr1 pairs at 2.72 Å, none of the Cr1–Cr2 pairs at 2.73 Å, none of the Cr2–Cr2 pairs at 2.73 Å, all of the Cr2–Mn pairs at 2.88 Å, all of the Cr1–Mn pairs at 2.88 Å, all at 2.90 Å, all at 2.93 Å, none of the Mn–Mn pairs at 3.89 Å, none of the Cr1–Cr2 pairs at 3.97 Å, none of the Cr1–Cr1 pairs at 3.98 Å and none of the Cr2–Cr2 pairs at 3.99 Å)", "energy_meV_per_magnetic_atom": -105}, {"order": "spins opposed in none of the Cr1–Cr1 pairs at 2.72 Å, none of the Cr1–Cr2 pairs at 2.73 Å, all of the Cr2–Cr2 pairs at 2.73 Å, none of the Cr2–Mn pairs at 2.88 Å, all of the Cr1–Mn pairs at 2.88 Å, all at 2.90 Å, half at 2.93 Å, all of the Mn–Mn pairs at 3.89 Å, all of the Cr1–Cr2 pairs at 3.97 Å, all of the Cr1–Cr1 pairs at 3.98 Å and all of the Cr2–Cr2 pairs at 3.99 Å", "energy_meV_per_magnetic_atom": -56}, {"order": "parallel spins", "energy_meV_per_magnetic_atom": 0}]}, "structure": {"cell": {"a": 8.699, "b": 5.063, "c": 13.185, "beta": 102.73}, "sites": [["Cr", "8f", 0.1107, 0.0852, 0.0832], ["Cr", "8f", 0.2233, 0.0828, 0.4166], ["Mn", "8f", 0.049, 0.418, 0.9013], ["Ga", "4e", 0, 0.9454, 0.25], ["Ga", "8f", 0.1812, 0.4023, 0.25], ["N", "4c", 0.25, 0.25, 0], ["N", "8f", 0.0834, 0.2496, 0.5001]], "relaxed_in": "r²SCAN", "starting_structure": "a calculated one from the Open Quantum Materials Database"}, "ground_state": {"method": "r²SCAN", "program": "dft", "energy_above_hull_meV_per_atom": 50}, "notes_on_the_results": {"notes": ["By their coarse meshes of k-points, the list's energies can be several meV off.", "Spins are opposed in all of the Cr1–Cr1 pairs at 2.72 Å and in all of the Cr1–Cr2 pairs at 2.73 Å. The pairs that N bridges at over 140° are Cr–N–Cr at 3.97 Å (180°) and 3.99 Å (180°), all opposed; Cr–N–Mn at 4.09 Å (175°) and 4.11 Å (175°), all parallel; and Mn–N–Mn at 4.23 Å (180°), all opposed.", "This is the lowest state found from 89 collinear starts. The list's distances and energies, per Cr or Mn atom, are from rougher runs with fewer k-points, on one structure close to the final one. With the two compared states relaxed and with the full k-points, this state lies 206 meV per Cr or Mn atom below parallel spins. The list leaves out further states, from −101 up."]}}